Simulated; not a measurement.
{"formula": "LaAlO3", "space_group": "R-3c", "property": "a dopant's or impurity's charge states, levels and formation energy", "of": {"defect": "Si on La's site"}, "series": ["Guests on La's site in LaAlO3 (R-3c)", "Si on La's site in different crystals"], "results": {"r²SCAN": {"method": {"name": "r²SCAN supercell at one k-point, searched from several starting structures in PBEsol, corrected for its size, and set against HSE06's band edges, with the energies of the states that are stable or nearly so from a larger supercell of 200 atoms", "program": "VASP 6.6.1 for the supercells and the alignment of the band edges, and our DFT code for the host's permittivities, gap in HSE06 and competing phases, with our own scripts for the search, the relaxations and the size correction", "known_error": "As it's run here, 16 levels of single donors were 0.12 eV from measured ones on average, or 39% of their mean depth. It gave no value for 4 more, which may be the harder ones. The tests of the method as it's run here weren't blind: the calculation, and our rules for which values count, were refined after results on those cases had been seen, though nothing was fitted to them. With earlier builds and no larger supercell, a blind test missed our pass mark on 20 donors, whose depths were 0.15 eV from measured ones on average (75% of the mean depth). Formation energies were checked only for 8 interstitial 3d metals in Si, and were 0.43 eV (16%) from measured ones on average, and mostly too low.", "formation_energies": "They are VASP's, all lowered by 0.19 eV, which is our DFT code's difference from it on single points at a charge of +1, each with its own elements. That is because VASP's PAW files here are lighter."}, "values": {"host_band_gap_in_HSE06_eV": 5.32, "stable_charges": [1, -1], "transition_levels": [{"charges": "+1/-1", "above_valence_band_eV": 3.5, "below_conduction_band_eV": 1.82}], "formation_energy_with_fermi_level_at_valence_band_top_eV": {"+1": 0.75, "0": 4.48, "-1": 7.74}, "formation_energy_with_fermi_level_in_mid_gap_eV": 3.41, "growth_for_these_energies": {"favours_the_defect": "most", "chemical_potentials_from_elements_at_0_K_eV": {"Si": 0.0, "La": -2.75}, "in_equilibrium_with": ["elemental Si", "solid Al₂O₃ from the Materials Project", "solid La₂Si₂O₇ from the Materials Project"]}, "capture_of_a_carrier": {"charge_before": -1, "captures": "hole", "zero_phonon_line_eV": 3.26, "relaxation_energy_eV": 1.34, "mean_phonon_energy_meV": null, "huang_rhys_factor": null, "classical_barrier_to_nonradiative_capture_eV": null, "emission_peak_if_radiative_eV": 1.92, "emission_width_at_300_K_eV": null}}, "bader_charges": {"method": "Bader's partition of r²SCAN's density in our DFT code, on VASP's structures and spins, in units of e. They are usually much smaller than formal charges.", "by_the_cell's_charge": {"+1": {"guest": 3.25, "atom_that_it_replaces": 2.15, "nearest_neighbours": [{"element": "O", "count": 5, "mean_charge": -1.65, "in_the_perfect_crystal": -1.58}]}, "−1": {"guest": 1.7, "atom_that_it_replaces": 2.15, "nearest_neighbours": [{"element": "O", "count": 3, "mean_charge": -1.67, "in_the_perfect_crystal": -1.58}]}}}, "second_code": {"method": "Our DFT code repeated the stable states in r²SCAN as single points on VASP's structures and spins, with its own PAW files and its own energies of the elements. It then searched each for a lower electronic state, with the spin free and the atoms held. The structures, the band edges, any change in a larger supercell and any hydrogen-like estimate are taken from the first calculation, so those aren't checked.", "levels_above_valence_band": {"(+1/−1)": {"VASP_eV": 3.5, "dft_eV": 3.54, "difference_as_percent_of_the_gap": 0.9}}, "formation_energy_from_the_elements_in_mid_gap": {"VASP_eV": 6.34, "dft_eV": 6.16, "difference_as_percent": -2.9}, "search_by_charge": {"+1": "It found no state more than 0.05 eV lower.", "−1": "It found no state more than 0.05 eV lower."}}, "g0w0": {"method": "Our DFT code ran G₀W₀ from r²SCAN, without spin–orbit coupling, on the host's own cell, with a k-mesh of 3×3×3, and on the defect's closed shells, with the supercell's 80 sites and one k-point. A closed shell's quasiparticle gives the level with the atoms held, and our own code corrects that for the cell's size, taking its charge as a point. VASP's energy of the relaxation that follows is added where an electron leaves, and subtracted where one arrives. A level that takes several electrons at once is the mean of its steps. These levels weren't converged in the cell's size or checked against measurements, and a d or f level can depend strongly on the functional from which G₀W₀ starts.", "host's_gap_eV": 5.89, "levels": {"(+1/−1)": {"r²SCAN's_level_as_percent_of_HSE06's_gap": 66, "G₀W₀'s_level_above_its_valence_band_eV": 3.75, "as_percent_of_its_gap": 64, "steps": [{"from_charge": 1, "to_charge": 0, "G₀W₀'s_level_with_the_atoms_held_eV": 5.92, "r²SCAN's_relaxation_energy_eV": 1.71, "change_in_a_larger_supercell_eV": -0.01}, {"from_charge": -1, "to_charge": 0, "G₀W₀'s_level_with_the_atoms_held_eV": 2.01, "r²SCAN's_relaxation_energy_eV": 1.34, "change_in_a_larger_supercell_eV": -0.04}]}}}}, "HSE06": {"method": {"name": "HSE06 supercell at one k-point, with the atoms relaxed from where r²SCAN left them after a search in PBEsol, and corrected for its size, with r²SCAN's changes of energy in a larger supercell of 200 atoms", "program": "Our DFT code, after the semilocal runs in VASP 6.6.1, with our own scripts for the search, the relaxations and the size correction", "known_error": "As it's run here, 19 levels of single donors were 0.10 eV from measured ones on average, or 32% of their mean depth. It gave no value for 1 more, which may be the harder ones. The tests of the method as it's run here weren't blind: the calculation, and our rules for which values count, were refined after results on those cases had been seen, though nothing was fitted to them. With an earlier build of VASP, no larger supercell and the atoms held, a blind test missed our pass mark on 20 donors, whose depths were 0.13 eV from measured ones on average (59% of the mean depth)."}, "values": {"host_band_gap_eV": 5.48, "stable_charges": [1, -1], "transition_levels": [{"charges": "+1/-1", "above_valence_band_eV": 3.6, "below_conduction_band_eV": 1.88}]}}, "DD-RSH-CAM": {"method": {"name": "DD-RSH-CAM supercell at one k-point, with the atoms relaxed from where r²SCAN left them after a search in PBEsol, and corrected for its size, with r²SCAN's changes of energy in a larger supercell of 200 atoms", "program": "Our DFT code, after the semilocal runs in VASP 6.6.1, with our own scripts for the search, the relaxations and the size correction", "known_error": "As it's run here, 20 levels of single donors were 0.15 eV from measured ones on average, or 50% of their mean depth, and mostly too deep. The tests of the method as it's run here weren't blind: the calculation, and our rules for which values count, were refined after results on those cases had been seen, though nothing was fitted to them. With an earlier build of VASP, no larger supercell and the atoms held, a blind test missed our pass mark on 17 donors, whose depths were 0.19 eV from measured ones on average (79% of the mean depth)."}, "values": {"host_band_gap_eV": 6.42, "stable_charges": [1, -1], "transition_levels": [{"charges": "+1/-1", "above_valence_band_eV": 4.38, "below_conduction_band_eV": 2.04}]}}}, "agreement": "The functionals r²SCAN, HSE06 and DD-RSH-CAM agree that this defect can turn positive (a donor level) or negative (an acceptor level), and that it is stable at a charge of +1 and −1. A level counts here however deep it is, and needn't dope the crystal. The one level that can be compared is (+1/−1): r²SCAN, HSE06 and DD-RSH-CAM put it 66%, 66% and 68% of the way up their gaps, and differ by 2% of the gap. These results aren't independent: the hybrids start from r²SCAN's structures and spins, or from each other's, and try no other charge, and r²SCAN takes HSE06's band edges.", "formation_energy_from_the_elements_in_mid_gap": {"about": "The guest comes from its element at 0 K, and any atom that it replaces returns to its own, so no compound limits their chemical potentials. The Fermi level is in the middle of HSE06's gap, and each method has its own lowest charge there. The elements have r²SCAN's structures and magnetic orders in each method, but for weak moments and moves worth under 0.05 eV, and any change that r²SCAN found in a larger supercell is added in each. Unless it's noted otherwise, the r²SCAN and rev-vdW-DF2 values are VASP's, shifted by our DFT code's difference from it on single points in r²SCAN. The HSE06 value comes from the same code and supercells as its levels, with no dispersion forces. The rev-vdW-DF2 value comes from single points in VASP on r²SCAN's structures and spins, at each charge within 0.5 eV of the lowest in r²SCAN. HSE06's and rev-vdW-DF2's formation energies haven't been checked against measurements. HSE06's value rests on elemental La, and a hybrid is poorly suited to a metal with partly filled d bands.", "r²SCAN": {"program": "VASP, shifted towards our DFT code", "charge": 1, "energy_eV": 6.16}, "HSE06": {"program": "our DFT code", "charge": 1, "energy_eV": 5.8, "by_charge_with_fermi_level_at_valence_band_top_eV": {"+1": 3.06, "−1": 10.27}}, "rev-vdW-DF2": {"program": "VASP, shifted towards our DFT code", "charge": 1, "energy_eV": 6.08}, "agreement": {"on_the_sign": "they agree", "spread_eV": 0.36, "spread_as_percent_of_the_mean_size": 6}}, "explaining_quantities": {"about": "These are for the first supercell, and the charges that came out stable, except those whose energy is only an estimate. Each functional relaxes from the last one's structure, and stops once it's predicted to gain under 8 meV more (16 in r²SCAN, after its first step), so distances may be a few hundredths of an Å off its own minimum, or still the last one's. One k-point can split bonds that should be equal, by as much as 6% for a soft centre in a narrow gap, and so a splitting of that size doesn't show a real distortion. A guest's move off its site may be false too. Orbitals are Kohn–Sham ones at the supercell's one k-point, which misses the band edges, and count from that functional's own valence-band top with no correction for the cell's charge, so they aren't transition levels. The nearest atoms needn't all be bonded.", "host_band_edges_on_r²SCAN's_structure_with_the_mean_potentials_aligned": {"r²SCAN": {"valence_band_top_eV": 0.0, "conduction_band_bottom_eV": 4.39}, "HSE06": {"valence_band_top_eV": -0.78, "conduction_band_bottom_eV": 4.54}}, "host_static_permittivity_in_r²SCAN_principal_values": [26.1, 26.1, 29.2], "r²SCAN": {"moments_and_shares": "within VASP's atomic spheres", "nearest_atoms_of_the_replaced_atom_Å": {"O": [2.52, 2.52, 2.52, 2.68, 2.68, 2.68, 2.68, 2.68, 2.68, 2.84, 2.85, 2.85]}, "by_charge": {"+1": {"nearest_atoms_Å": {"O": [1.72, 1.76, 1.77, 1.77, 1.78, 3.3, 3.3], "Al": [2.52, 2.52, 3.47], "La": [3.2, 3.2]}, "guest_off_its_site_Å": 1.25, "largest_move_of_a_host_atom_Å": 0.57, "the_cell's_moment_μB": 0, "highest_filled_orbital": {"eV": -0.08, "percent_on_the_guest": 0}, "lowest_empty_orbital": {"eV": 4.36, "percent_on_the_guest": 31}}, "-1": {"nearest_atoms_Å": {"O": [1.85, 1.85, 1.9, 2.76, 2.81, 2.81, 3.08, 3.09], "Al": [2.78, 2.79, 3.13, 3.13]}, "guest_off_its_site_Å": 0.77, "largest_move_of_a_host_atom_Å": 0.4, "the_cell's_moment_μB": 0, "highest_filled_orbital": {"eV": 1.93, "percent_on_the_guest": 48}, "lowest_empty_orbital": {"eV": 4.83, "percent_on_the_guest": 0}}}}, "HSE06": {"moments_and_shares": "Hirshfeld's and Voronoi's, in our DFT code", "nearest_atoms_of_the_replaced_atom_Å": {"O": [2.49, 2.49, 2.5, 2.68, 2.68, 2.69, 2.69, 2.69, 2.69, 2.86, 2.88, 2.88]}, "by_charge": {"+1": {"nearest_atoms_Å": {"O": [1.71, 1.76, 1.76, 1.76, 1.76, 3.32, 3.32], "Al": [2.51, 2.51, 3.47], "La": [3.19, 3.19]}, "guest_off_its_site_Å": 1.27, "largest_move_of_a_host_atom_Å": 0.56, "the_cell's_moment_μB": 0, "highest_filled_orbital": {"eV": -0.1, "percent_on_the_guest": 0}, "lowest_empty_orbital": {"eV": 5.66, "percent_on_the_guest": 32}}, "-1": {"nearest_atoms_Å": {"O": [1.82, 1.84, 1.91, 2.76, 2.79, 2.82, 3.1, 3.11], "Al": [2.78, 2.79, 3.12, 3.12]}, "guest_off_its_site_Å": 0.79, "largest_move_of_a_host_atom_Å": 0.41, "the_cell's_moment_μB": 0, "highest_filled_orbital": {"eV": 2.21, "percent_on_the_guest": 55}, "lowest_empty_orbital": {"eV": 5.89, "percent_on_the_guest": 0}}}}, "DD-RSH-CAM": {"moments_and_shares": "Hirshfeld's and Voronoi's, in our DFT code", "nearest_atoms_of_the_replaced_atom_Å": {"O": [2.5, 2.51, 2.51, 2.68, 2.68, 2.68, 2.69, 2.69, 2.69, 2.86, 2.86, 2.87]}, "by_charge": {"+1": {"nearest_atoms_Å": {"O": [1.69, 1.75, 1.75, 1.75, 1.76, 3.33, 3.33], "Al": [2.51, 2.51, 3.48], "La": [3.18, 3.18]}, "guest_off_its_site_Å": 1.29, "largest_move_of_a_host_atom_Å": 0.57, "the_cell's_moment_μB": 0, "highest_filled_orbital": {"eV": -0.11, "percent_on_the_guest": 0}, "lowest_empty_orbital": {"eV": 6.84, "percent_on_the_guest": 21}}, "-1": {"nearest_atoms_Å": {"O": [1.8, 1.81, 1.87, 2.77, 2.8, 2.83, 3.13, 3.13], "Al": [2.77, 2.78, 3.12, 3.12]}, "guest_off_its_site_Å": 0.81, "largest_move_of_a_host_atom_Å": 0.42, "the_cell's_moment_μB": 0, "highest_filled_orbital": {"eV": 2.67, "percent_on_the_guest": 58}, "lowest_empty_orbital": {"eV": 6.95, "percent_on_the_guest": 0}}}}}, "structure": {"host": {"relaxed_in": "r²SCAN", "relaxed_by": "our DFT code", "cell": {"a": 5.369, "c": 13.111}, "sites": [["La", "6a", 0, 0, 0.25], ["Al", "6b", 0, 0, 0], ["O", "18e", 0.47, 0, 0.25]], "starting_structure": "a measured one from the Crystallography Open Database"}, "defect_in_r²SCAN": {"supercell_vectors_Å": [[-5.369, 3.1, 8.74], [-5.369, -3.1, -8.74], [0.0, -6.199, 8.74]], "the_16_nearest_atoms_from_the_guest_by_charge_Å": {"+1": [["O", 0.86, -1.49, 0.0], ["O", -0.35, -0.16, 1.72], ["O", 0.32, 0.22, -1.72], ["O", -1.53, -0.88, -0.22], ["O", 1.53, 0.88, 0.21], ["Al", -0.63, -2.16, 1.14], ["Al", 2.18, -0.53, -1.14], ["La", -0.65, -2.13, -2.3], ["La", 2.17, -0.5, 2.3], ["O", 0.67, 2.2, 2.37], ["O", -2.24, 0.52, -2.37], ["Al", -0.6, 1.16, 3.21], ["Al", -0.7, 1.1, -3.21], ["Al", -3.27, -0.38, -1.12], ["Al", 1.96, 2.64, 1.12], ["O", -3.45, 1.08, 0.04]], "-1": [["O", 0.83, -0.14, -1.65], ["O", -1.24, -1.37, 0.02], ["O", 1.19, -1.42, 0.44], ["O", -0.32, -0.95, 2.57], ["Al", -0.2, -2.41, 1.37], ["Al", 2.53, -0.84, -0.85], ["O", 2.7, 0.75, 0.19], ["O", -1.78, 0.02, -2.18], ["O", -2.99, 0.75, 0.18], ["O", 1.16, 1.48, 2.45], ["Al", -2.89, -0.79, -0.88], ["Al", -0.26, 0.73, -3.03], ["O", -0.32, 2.34, -2.05], ["La", -0.23, -2.49, -2.04], ["O", 1.26, 3.13, 0.14], ["O", -1.67, 1.48, 2.56]]}}}, "notes": {"on all the methods": ["Charges from +1 to −1 were calculated, in a supercell of 80 atoms whose images lie 10.7 Å apart. There, at one mean-value k-point, away from Γ, VASP relaxed 54 defect structures with PBEsol, and then, with r²SCAN, the best at each charge that the defect held. A relaxation stops, often at its first step in the second functional, once it is predicted to gain under 4 meV more in the first or 8 meV in the second (16 after its first step), and that gain is counted. One that runs out of steps may have up to 50 meV left. The size correction (after Kumagai and Oba) uses a static permittivity of 26 to 29 by axis. Of the structures in PBEsol, 36 began from random distortions, at charges of +1, 0 and −1, and one of these came to no usable end. Where PBEsol left other forms near the best there, the lowest few were relaxed in r²SCAN too. Last, four in PBEsol began from the best structure of a nearby charge. That stage found no clearly lower state that is counted. Since the first supercell's size can decide between close structures, five more of them, at charges of +1 and −1, were relaxed in r²SCAN in a larger one too. No clearly lower state came of that.", "Much of the conduction-band bottom lies on La, whose 4f levels r²SCAN misplaces, so the defect's levels are less sure than usual.", "Only the nearest neighbours are listed, so longer bonds may be left out.", "Every value leaves out spin–orbit coupling, which in r²SCAN hardly changes the host's gap.", "The host was relaxed with its symmetry kept. On a coarser k-mesh that both codes took, VASP's gap with the supercell's PAW files differs from our DFT code's in HSE06 by +0.005 eV (+0.1%), and in DD-RSH-CAM by +0.012 eV (+0.2%).", "DD-RSH-CAM's share of exact exchange comes from the electronic permittivity in r²SCAN, and wasn't made self-consistent. Fitted to the screening in the random-phase approximation on r²SCAN's bands, its inverse range is 1.53 Å⁻¹.", "The search can still miss a lower structure. In 91 settled defects of a random sample, twelve further random starting structures at each charge that they held lowered the least energy at some Fermi level by over 0.1 eV in 11, in r²SCAN's first supercell. The median of those falls was 0.4 eV (17% of the gap), and the largest 1.9 eV. Counting unstable charges too, 27 of 424 states fell by over 0.1 eV. This record's values include no such further random structures.", "To scale any error here, 0.1 eV is 1.9% of this crystal's gap in HSE06. The tests and other runs of ours that the methods' notes cite mostly used earlier builds of the programs."], "on r²SCAN": ["Aligned by the mean electrostatic potential, HSE06's valence-band top lies 0.78 eV below r²SCAN's, and its conduction-band bottom 0.14 eV above r²SCAN's, whose gap is 4.39 eV with the supercell's settings. Unless it is said below, a deep level stays put while those edges move, so its depth changes by that edge's shift.", "With r²SCAN, VASP also relaxed the states that are stable or nearly so in a larger supercell, of 200 atoms whose images lie 14.2 Å apart, and corrected them likewise. That changed their energies by +0.15 eV at +1, +0.14 eV at 0 and +0.10 eV at −1. The results include those changes, while the structures and the relaxation that follows a capture are the first cell's. Any other charge takes the change of the nearest one that was repeated. Counting from the valence-band top, the first cell alone gave (+1/−1) at 3.52 eV. A still larger cell might move the formation energy by up to as much again, either way.", "The level (+1/−1) takes more than one electron at once (negative U), and there the charge 0 lies 0.24 eV higher.", "At a charge of +1, it has 5 O at 1.72 to 1.78 Å, where La had 12 O at 2.52 to 2.85 Å (of which 7 O are now 3.30 to 4.00 Å away), and lies 1.2 Å off the site. At a charge of −1, it has 5 O at 1.85 to 2.81 Å, where La had 12 O at 2.52 to 2.85 Å (of which 7 O are now 2.81 to 3.56 Å away), and lies 0.8 Å off the site.", "At a charge of −1 the defect can capture a hole from the valence-band top, which frees 3.26 eV. The atoms then move, by 7.6 amu^½ Å in mass-weighted distance, and give 1.34 eV to phonons, so the emission peaks at 1.92 eV. Of that relaxation, 0.42 eV is the correction for the cell's size, mostly for the ions' polarisation beyond it. The motion and its forces are only those within the cell. Any error in HSE06's gap passes into these energies. So this capture's relaxation probably includes a step from one well to another, which one pair of parabolas doesn't describe, and no phonon energy, Huang–Rhys factor, barrier or width is given. This capture is at the level (0/−1), 3.26 eV above the valence-band top and 2.06 eV below the conduction-band bottom. That isn't among the levels above, since the state at a charge of 0 misses being stable by 0.24 eV where it comes nearest. In that state, with one unpaired electron and 52% of the atoms' spin on one Si, it has 5 O at 1.82 to 1.94 Å, where La had 12 O at 2.52 to 2.85 Å (of which 7 O are now 3.16 to 3.77 Å away), and lies 1.0 Å off the site. The hole is taken from its band's edge, though by this method it first traps itself in this crystal, by 0.36 eV, which would lower the zero-phonon line by as much. In our tests of an earlier version of this method in GaN, emission peaks were 0.15 to 0.9 eV too low, or 4 to 26% of its gap.", "O₂ is taken as no richer than at 1000 K and 1 bar, and all else is at 0 K.", "HSE06 often makes so wide a gap too narrow, by a few tenths of an eV or, in the widest, by over 2 eV, so levels may lie further from one edge or both than is given, and one just inside the true gap may be missed. The edges' error also passes into the formation energies of charged states, and of those with a shallow or localised carrier.", "The chemical potentials rest on energies at 0 K in r²SCAN, by our DFT code, of the elements, the host and any competing phases, each relaxed within its symmetry and searched for lower magnetic states in small cells. Those phases were picked from lists of known and predicted crystals by earlier calculations and learned potentials' estimates, so one may have been missed. Unmeasured cells that seem to be only the host with a little of the guest weren't counted."], "on HSE06": ["Our DFT code then relaxed the perfect cell and three of the defect's structures in HSE06, on the same lattice. The perfect cell's atoms moved by up to 0.03 Å, which gained 0.03 eV, and the defect's structures were given the same moves beforehand. The valence-band top and the gap of 5.48 eV are HSE06's by our DFT code for the crystal's own cell, whose atoms were relaxed likewise, but on a k-mesh and with its symmetry kept. That widened the gap by 0.16 eV.", "At each structure's end our DFT code searched for a lower electronic state, with the net spin free. The atoms were held in that search, so it can miss a state that is lower only once they have moved. For the states that count it found none more than 0.03 eV lower.", "With r²SCAN, VASP also relaxed the states that are stable or nearly so in a larger supercell, of 200 atoms whose images lie 14.2 Å apart, and corrected them likewise. That changed their energies by +0.15 eV at +1, +0.14 eV at 0 and +0.10 eV at −1. HSE06 wasn't run in that cell, and its energies at those charges are given the same changes. Any other charge takes the change of the nearest one that was repeated.", "As the Fermi level rises through the gap, the defect's charge goes from +1 to −1. (+1/−1) lies 3.60 eV above the valence-band top and 1.88 eV below the conduction-band bottom. It takes more than one electron at once (negative U), and there the charge 0 lies 0.39 eV higher.", "Counting from the valence-band top, the study from r²SCAN's energies, in HSE06's gap of 5.32 eV on r²SCAN's structure, has (+1/−1) at 3.50 eV.", "At a charge of +1, it has 5 O at 1.71 to 1.76 Å, where La had 12 O at 2.49 to 2.87 Å (of which 7 O are now 3.32 to 4.01 Å away), and lies 1.3 Å off the site. At a charge of −1, it has 5 O at 1.82 to 2.82 Å, where La had 12 O at 2.49 to 2.87 Å (of which 7 O are now 2.79 to 3.55 Å away), and lies 0.8 Å off the site.", "The defect's own relaxation in HSE06 gained 0.03 eV at +1, 0.02 eV at 0 and 0.02 eV at −1.", "The following capture's numbers are only for information, and aren't settled, since one of its two states isn't counted as stable. At a charge of −1 the defect can capture a hole from the valence-band top, which frees 3.22 eV. The atoms then move, by 7.8 amu^½ Å in mass-weighted distance, and give 1.47 eV to phonons, so the emission peaks at 1.75 eV. Of that relaxation, 0.43 eV is the correction for the cell's size, mostly for the ions' polarisation beyond it. The motion and its forces are only those within the cell. By the forces that set off that motion, the phonons' mean energy is 68 meV, and so the Huang–Rhys factor is 22. That makes the band 0.74 eV wide at half its height in the cold, and 0.80 eV at 300 K. The two states' parabolas cross 0.52 eV up, which is the classical barrier to capture without light. Any error in HSE06's gap passes into these energies. This capture is at the level (0/−1), 3.22 eV above the valence-band top and 2.26 eV below the conduction-band bottom. That isn't among the levels above, since the state at a charge of 0 misses being stable by 0.39 eV where it comes nearest. In that state, with one unpaired electron and 53% of the atoms' spin on one Si, it has 5 O at 1.83 to 1.91 Å, where La had 12 O at 2.49 to 2.87 Å (of which 7 O are now 3.19 to 3.79 Å away), and lies 1.0 Å off the site.", "HSE06 often makes so wide a gap too narrow, by a few tenths of an eV or, in the widest, by over 2 eV, so levels may lie further from one edge or both than is given, and one just inside the true gap may be missed."], "on DD-RSH-CAM": ["Our DFT code then relaxed the perfect cell and three of the defect's structures in DD-RSH-CAM, on the same lattice. The perfect cell's atoms moved by up to 0.02 Å, which gained 0.02 eV, and the defect's structures were given the same moves beforehand. The valence-band top and the gap of 6.42 eV are DD-RSH-CAM's by our DFT code for the crystal's own cell, whose atoms were relaxed likewise, but on a k-mesh and with its symmetry kept. That widened the gap by 0.10 eV. DD-RSH-CAM's share of exact exchange falls from 100% at short range to 23% at long range, which is the inverse of the crystal's electronic permittivity, and is half way between at 0.3 Å.", "At each structure's end our DFT code searched for a lower electronic state, with the net spin free. The atoms were held in that search, so it can miss a state that is lower only once they have moved. For the states that count it found none more than 0.03 eV lower.", "With r²SCAN, VASP also relaxed the states that are stable or nearly so in a larger supercell, of 200 atoms whose images lie 14.2 Å apart, and corrected them likewise. That changed their energies by +0.15 eV at +1, +0.14 eV at 0 and +0.10 eV at −1. DD-RSH-CAM wasn't run in that cell, and its energies at those charges are given the same changes. Any other charge takes the change of the nearest one that was repeated.", "As the Fermi level rises through the gap, the defect's charge goes from +1 to −1. (+1/−1) lies 4.38 eV above the valence-band top and 2.04 eV below the conduction-band bottom. It takes more than one electron at once (negative U), and there the charge 0 lies 0.46 eV higher.", "Counting from the valence-band top, the study from r²SCAN's energies, in HSE06's gap of 5.3 eV, has (+1/−1) at 3.50 eV. That puts (+1/−1) 1.82 eV below HSE06's conduction-band bottom.", "At a charge of +1, it has 5 O at 1.69 to 1.76 Å, where La had 12 O at 2.51 to 2.86 Å (of which 7 O are now 3.33 to 4.05 Å away), and lies 1.3 Å off the site. At a charge of −1, it has 5 O at 1.80 to 2.83 Å, where La had 12 O at 2.51 to 2.86 Å (of which 7 O are now 2.80 to 3.59 Å away), and lies 0.8 Å off the site.", "The defect's own relaxation in DD-RSH-CAM gained 0.05 eV at +1, 0.04 eV at 0 and 0.04 eV at −1.", "The following capture's numbers are only for information, and aren't settled, since one of its two states isn't counted as stable. At a charge of −1 the defect can capture a hole from the valence-band top, which frees 3.92 eV. The atoms then move, by 7.9 amu^½ Å in mass-weighted distance, and give 1.37 eV to phonons, so the emission peaks at 2.55 eV. Of that relaxation, 0.44 eV is the correction for the cell's size, mostly for the ions' polarisation beyond it. The motion and its forces are only those within the cell. Any error in DD-RSH-CAM's gap passes into these energies. So this capture's relaxation probably includes a step from one well to another, which one pair of parabolas doesn't describe, and no phonon energy, Huang–Rhys factor, barrier or width is given. This capture is at the level (0/−1), 3.92 eV above the valence-band top and 2.50 eV below the conduction-band bottom. That isn't among the levels above, since the state at a charge of 0 misses being stable by 0.46 eV where it comes nearest. In that state, with one unpaired electron and 53% of the atoms' spin on one Si, it has 5 O at 1.80 to 1.91 Å, where La had 12 O at 2.51 to 2.86 Å (of which 7 O are now 3.19 to 3.83 Å away), and lies 1.1 Å off the site.", "In our tests on oxides of Zn, Cd or main-group metals, DD-RSH-CAM's gap was usually wider than the measured one, in nine of them by 0.7 eV on average. So this gap may be too wide, and levels may lie nearer one edge or both than is given."]}, "run_times": ["HSE06 single point, with a search for lower states, in our DFT code, 2 runs (80 atoms): 240 to 550 s each on 8 vCPUs (AMD EPYC, Intel Xeon).", "HSE06 relaxation, with a search for lower states, in our DFT code, 4 runs (80 atoms): 300 to 1,127 s each on 8 vCPUs (AMD EPYC, Intel Xeon).", "HSE06 band edges of the host in our DFT code (10 atoms): 9 s on 16 vCPUs (AMD EPYC).", "HSE06 relaxation of the host's own cell in our DFT code (10 atoms): 35 s on 8 vCPUs (Intel Xeon).", "HSE06 band edges of the host in our DFT code (10 atoms): 36 s on 8 vCPUs (Intel Xeon).", "DD-RSH-CAM single point, with a search for lower states, in our DFT code, 2 runs (80 atoms): 349 to 782 s each on 8 vCPUs (AMD EPYC, Intel Xeon).", "DD-RSH-CAM relaxation, with a search for lower states, in our DFT code, 4 runs (80 atoms): 354 to 1,722 s each on 8 vCPUs (AMD EPYC, Intel Xeon).", "DD-RSH-CAM band edges of the host in our DFT code (10 atoms): 19 s on 16 vCPUs (AMD EPYC).", "DD-RSH-CAM relaxation of the host's own cell in our DFT code (10 atoms): 54 s on 8 vCPUs (Intel Xeon).", "DD-RSH-CAM band edges of the host in our DFT code (10 atoms): 38 s on 8 vCPUs (AMD EPYC).", "HSE06 single point of a reference in our DFT code, 2 runs (2 to 4 atoms): 11 to 67 s each on 8 vCPUs (AMD EPYC).", "r²SCAN single point, with a search for lower states, in our DFT code, 3 runs (80 atoms): 42 to 136 s each on 8 vCPUs (AMD EPYC, Intel Xeon).", "r²SCAN single point of a reference in our DFT code, 2 runs (2 to 4 atoms): 3 to 5 s each on 8 vCPUs (AMD EPYC).", "G₀W₀ of the host in our DFT code (10 atoms): 23 s on 16 vCPUs (Intel Xeon).", "G₀W₀ of a doped supercell in our DFT code, 2 runs (80 atoms): 220 to 608 s each on 16 vCPUs (Intel Xeon)."]}